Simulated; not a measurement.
{"formula": "Mg2TeSe", "space_group": "P3m1", "property": "Pockels effect", "method": {"name": "r²SCAN perturbation theory for χ⁽²⁾, the Raman tensors and the Born charges, and r²SCAN+rVV10 finite displacements for the vibrations at Γ, in a clamped cell at 0 K and at low optical frequency", "program": "The DFT code, with our own scripts for combining those by Veithen, Gonze and Ghosez's formula", "known_error": "In our tests on ten bulk crystals with gaps over 1.5 eV in r²SCAN, a main entry was typically 16% from the measured one and 0.6 to 1.3 times it, but three or four times off against films of AlN and GaN, and other entries were rougher."}, "notes": ["r is in Voigt's notation, with x along a and z along c. Symmetry gives the entries that aren't listed, and all change sign in the inverted crystal.", "Each largest value is over all polarisations of the light and directions of the field. The field's sense, which isn't given, is the one that makes r positive, and its parts' signs follow that.", "A field E changes the refractive index n by −n³rE/2.", "The values leave out spin–orbit coupling.", "The remaining notes are on the crystal's structure and ground state.", "The gap in r²SCAN+rVV10 is typically 20 to 30% too narrow, by our tests.", "With spin–orbit coupling a gap in r²SCAN+rVV10 is usually too narrow, so it needn't be nearer the real one than the gap without."], "caution": "The crystal's structure or ground state is in some doubt; see the notes after the results.", "structure": {"cell": {"a": 4.38, "c": 7.116}, "sites": [["Mg", "1a", 0, 0, 0], ["Mg", "1b", "1/3", "2/3", 0.4598], ["Te", "1a", 0, 0, 0.6073], ["Se", "1b", "1/3", "2/3", 0.0989]], "relaxed_in": "r²SCAN+rVV10", "starting_structure": "a calculated one from the Alexandria database"}, "values": {"largest_r_pm_per_V": 0.96, "largest_n3r_pm_per_V": 9.91, "largest_n3r_over_the_permittivity_along_the_field_pm_per_V": 1.32, "of_the_largest_r": {"light_polarised": "along c", "field": "along c", "electrons_part_pm_per_V": -0.74, "ions_part_pm_per_V": 1.7, "clamped_permittivity_along_the_field": 7.53, "vibrations_that_give_most": [{"frequency_cm-1": 238, "part_pm_per_V": 1.86, "kinetic_energy": "86% on Mg"}]}, "r_pm_per_V": {"r33": -0.96, "r13": -0.29, "r22": 0.21, "r51": -0.16}, "electrons_parts_pm_per_V": {"r33": 0.74, "r13": -0.5, "r22": 0.15, "r51": -0.49}, "ions_parts_pm_per_V": {"r33": -1.7, "r13": 0.22, "r22": 0.06, "r51": 0.33}, "refractive_indices_for_light_polarised": {"across c": 2.152, "along c": 2.176}}, "ground_state": {"method": "r²SCAN+rVV10", "program": "dft", "energy_above_hull_meV_per_atom": 35, "magnetic_order": "none"}, "notes_on_the_results": {"notes": ["The electrons' response keeps r²SCAN's own gap, which is about 2.4 eV on its k-mesh, though a mesh can miss the band edges. The cell is clamped, as above its acoustic resonances, so the part that a piezoelectric strain adds is left out.", "The product n³r is largest for about the same light and field as r.", "The ratio of n³r to the clamped permittivity along the field is largest for about the same light and field as r.", "The remaining notes are on the crystal's structure and ground state.", "Another structure of this formula, one from Alexandria in space group I-42d, lies 12 meV per atom below the crystal."]}, "run_times": {"this_property": ["r²SCAN DFPT Raman tensors and χ⁽²⁾ with their ground state (4 atoms, 144 k-points, 320-point k-mesh for the density and further k-points of its own for the field's response): 65 s on 16 vCPUs (AMD EPYC).", "r²SCAN+rVV10 finite-difference Γ-point phonons with their ground state (4 atoms, 144 k-points): 16 s on 16 vCPUs (AMD EPYC).", "r²SCAN DFPT permittivity and Born charges with their ground state (4 atoms, 144 k-points, further k-points of its own for the field's response): 37 s on 4 vCPUs (AMD EPYC).", "Together these used 24 vCPU-minutes."]}}